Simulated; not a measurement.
{"formula": "YRuRhP2", "space_group": "I-4m2", "property": "orbital make-up of the electronic states", "method": {"name": "r²SCAN, with Löwdin's projections of the states", "program": "our DFT code", "known_error": "In our tests on 61 crystals, our DFT code and VASP agreed within 0.05 eV on a centre and 1 point on a share nine times in ten, but another choice of orbitals often changes a share by 10 to 60% of itself, and typically moves a centre by 0.1 eV, or by 0.3 for an early metal's d and 0.7 for a metal's p."}, "notes": ["Our DFT code projects the states on free atoms' orbitals, made orthogonal by Löwdin's method, and our own script averages over energy, so counts and shares are approximate.", "A shell's centre is the mean energy of the middle 80% of its filled states, over all its element's atoms, and its marks are the means around their 10% and 90% points. Its count includes its share of the bonds, so a formally empty shell has one too.", "Energies are from the Fermi level, and states are counted down to −12 eV, or −17 for Y 4d and P 3p. A shell may have gaps between its marks, so its centre is a mean and needn't be a level. Weight in a distant band can pull a mark far out, and the centre too.", "Densities of states are of both spins, and are converged to about 5%, except beside narrow peaks and in dips. Those at the Fermi level are averaged over about 0.1 eV, so beside a steep edge they take in its tail.", "The rest of the states lies in shells that aren't named, such as most elements' outer s, or in no orbital, as between the atoms. Most metals' empty p shells aren't projected on, so their neighbours' counts and shares take in part of that weight.", "The d shell of Y is wide enough to take in part of the neighbours' states, so its weight in the filled states and at the Fermi level can be too high."], "values": {"filled_shells": {"Y 4d": {"electrons_per_atom": 2.2, "centre_eV": -3.45, "lower_mark_eV": null, "upper_mark_eV": -0.5}, "Ru 4d": {"electrons_per_atom": 7.5, "centre_eV": -3.21, "lower_mark_eV": -6.3, "upper_mark_eV": -1.1}, "Rh 4d": {"electrons_per_atom": 8.3, "centre_eV": -3.82, "lower_mark_eV": -6.5, "upper_mark_eV": -1.5}, "P 3p": {"electrons_per_atom": 3.4, "centre_eV": -5.67, "lower_mark_eV": -8.0, "upper_mark_eV": -2.4}}, "states_at_the_fermi_level_per_eV_per_atom": 0.36, "mean_states_per_eV_per_atom_in_ranges_from_the_fermi_level": {"−1.5 to 0 eV": 0.43, "−0.3 to 0 eV": 0.38, "0 to 0.3 eV": 0.36, "0 to 1.5 eV": 0.48}, "shares_at_the_fermi_level_percent": {"Ru 4d": 31, "Y 4d": 22, "Rh 4d": 18, "P 3p": 18, "the rest": 11}, "states_at_the_fermi_level_per_eV_per_atom_of_its_element": {"Y 4d": 0.4, "Ru 4d": 0.57, "Rh 4d": 0.33, "P 3p": 0.16}}, "structure": {"cell": {"a": 3.982, "c": 9.711}, "sites": [["Y", "2a", 0, 0, 0], ["Ru", "2c", 0, 0.5, 0.25], ["Rh", "2d", 0, 0.5, 0.75], ["P", "4e", 0, 0, 0.3821]], "relaxed_in": "r²SCAN", "starting_structure": "a calculated one from the Alexandria database"}, "ground_state": {"method": "r²SCAN", "program": "our DFT code", "energy_above_hull_meV_per_atom": 42, "magnetic_order": "none"}, "notes_on_the_results": {"notes": ["Part of Y 4d lies far down, among the s bands, which pull its lower mark down to −9.9 eV, so that isn't given as a value.", "Within 1.5 eV of the Fermi level the density of states, per eV and atom and averaged over about 0.1 eV, is highest (0.79) at +0.90 eV. It stays above half of that from +0.28 to +1.13 eV. Within 1.5 eV of the Fermi level it is lowest (0.32) at +1.25 eV."]}, "run_times": {"this_property": ["Our DFT code, r²SCAN single point with density of states (5 atoms, 10×10×10 k-mesh, 18×18×18 k-mesh for the density of states): 67 s on 4 vCPUs (Intel Xeon)."]}}